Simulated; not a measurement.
{"formula": "Co3Ta4Se12", "space_group": "P-1", "property": "a calculation that gave no result", "of": {"calculation": "a calculation of field gradients", "settings": {"element": "Co", "spin_orbit": false}}, "method": {"name": "a calculation of field gradients, for the crystal as relaxed in r²SCAN+rVV10", "program": "dft"}, "notes": ["The remaining notes are on the crystal's structure and ground state.", "r²SCAN's large moments can open a gap in a chalcogenide or pnictide of Fe, Co or Ni that is really a metal, as FeSe is, though a real gap may also be over twice as wide.", "r²SCAN+rVV10 can choose the wrong magnetic order, or give one to a crystal that really has none."], "caution": "The crystal's structure or ground state is in some doubt; see the notes after the results.", "structure": {"cell": {"a": 3.409, "b": 6.787, "c": 17.963, "alpha": 89.08, "beta": 86.34, "gamma": 75.53}, "sites": [["Co", "1a", 0, 0, 0], ["Co", "2i", 0.2552, 0.8253, 0.7192], ["Ta", "2i", 0.2537, 0.0819, 0.4045], ["Ta", "2i", 0.3216, 0.0923, 0.1472], ["Se", "2i", 0.0234, 0.1874, 0.8906], ["Se", "2i", 0.1454, 0.1899, 0.5501], ["Se", "2i", 0.1516, 0.3911, 0.2336], ["Se", "2i", 0.2516, 0.7002, 0.9311], ["Se", "2i", 0.3751, 0.9158, 0.2777], ["Se", "2i", 0.397, 0.6355, 0.6071]], "relaxed_in": "r²SCAN+rVV10", "starting_structure": "a calculated one from the Open Quantum Materials Database"}, "ground_state": {"method": "r²SCAN+rVV10", "program": "dft", "energy_above_hull_meV_per_atom": 0, "magnetic_order": "ferromagnetic", "kind_of_order_is_decided_in_this_method": false}, "notes_on_the_results": {"notes": ["The electrons settled in another state when they were calculated again.", "The remaining notes are on the crystal's structure and ground state.", "The crystal's relaxation began in space group C2/m with 19 atoms in the primitive cell, and didn't keep that symmetry.", "The magnetic order is undecided, since an order that lay near or below parallel spins in rougher runs has no final run on this structure.", "The ground state's band edges weren't searched for again with spin–orbit coupling, so its gap with that may be too wide."]}, "run_times": {"this_calculation": ["r²SCAN+rVV10 single point with electric field gradients, 3 runs (76 atoms, 80 k-points, spin-polarised): 54 to 96 min each on 32 vCPUs (Intel Xeon), summing to 3.6 h."]}}